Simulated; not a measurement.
{"formula": "Mn2HfGe4O12", "space_group": "P4/nbm", "property": "relaxed structure and formation energy", "method": {"name": "r²SCAN+U (U = 1.7 eV on Mn)", "program": "dft", "known_error": "On oxides and halides with a U in our tests, it missed measured formation enthalpies by 0.03 eV per atom and volumes by 1% on average. Its competing phases and elements may have used any of our builds. Put on one zero, their energies agreed within 0.13 meV per atom in nine of ten, but about one magnetic run in fifty ended in another state."}, "notes": ["A learned potential took the relaxation's first steps, and DFT finished it. No distortion of lower symmetry was looked for, except any that an order of spins or orbitals brings, so the crystal may be unstable against one.", "The values with spin–orbit coupling rest on a further run, with no atom moved and the spins started along c. All the others leave it out.", "The hull is built from a list of measured and predicted phases of these elements, in the same method. Most of those were relaxed by a learned potential and then loosely by DFT, which in a few left the potential's cell as it was.", "The energies of the metals with a U, and of O₂, F₂ and Cl₂, each have a shift that is fitted to measured formation enthalpies.", "A label such as O1 counts that element's sites, in the structure's order.", "Our list of phases has no other structure of this formula, so none was compared.", "In our tests on oxides of divalent Mn or Ni, the gap in r²SCAN with a U was mostly too narrow, by up to 1.8 eV.", "r²SCAN+U can choose the wrong magnetic order, or give one to a crystal that really has none."], "values": {"formation_energy_eV_per_atom": -2.287, "energy_above_hull_meV_per_atom": 0, "band_gap_eV": 2.31, "gap_is_direct": true, "least_direct_gap_eV": 2.31, "density_g_per_cm3": 5.64, "volume_Å3_per_atom": 11.95, "magnetic_order": "antiferromagnetic", "kind_of_order_is_decided_in_this_method": true, "net_moment_μB_per_formula_unit": 0.0, "formation_energy_with_spin_orbit_eV_per_atom": -2.285, "band_gap_with_spin_orbit_eV": 2.31, "dimensions_of_bonding": 3, "is_polar": false, "nearest_neighbours_Å": {"Ge–O": 1.73, "Mn–O": 2.12, "Hf–O": 2.2}, "neighbours": {"Mn": "6 O (4 at 2.12 and 2 at 2.38 Å) [MnO₆ octahedron, uneven bonds, angles 77 to 103°]", "Hf": "8 O at 2.20 Å [HfO₈ square antiprism]", "Ge": "4 O (2 at 1.73 and 2 at 1.79 Å) [GeO₄ tetrahedron, angles 106 to 120°]", "O1": "2 Ge at 1.79 Å (127° apart) and 1 Mn at 2.38 Å", "O2": "1 Ge at 1.73 Å, 1 Mn at 2.12 Å and 1 Hf at 2.20 Å"}, "shortest_distances_of_other_pairs_Å": {"Ge–Ge": 3.2, "Mn–Hf": 3.42, "Mn–Ge": 3.43, "Hf–Ge": 3.54}, "lowest_mixture_of_other_formulas": [{"formula": "MnGeO3", "space_group": "R-3", "share_of_atoms": 0.526, "formation_energy_eV_per_atom": -1.996, "structure_is_from": "the Materials Project"}, {"formula": "HfGeO4", "space_group": "I4_1/a", "share_of_atoms": 0.316, "formation_energy_eV_per_atom": -2.927, "structure_is_from": "the Materials Project"}, {"formula": "GeO2", "space_group": "P4_2/mnm", "share_of_atoms": 0.158, "formation_energy_eV_per_atom": -1.917, "structure_is_from": "the Materials Project"}], "energy_above_that_mixture_meV_per_atom": -9}, "structure": {"origin_choice": 2, "cell": {"a": 9.665, "c": 4.861}, "sites": [["Mn", "4e", 0, 0, 0], ["Hf", "2a", 0.25, 0.25, 0], ["Ge", "8l", 0.5156, 0.25, 0.5], ["O", "8m", 0.126, 0.874, 0.337], ["O", "16n", 0.074, 0.1687, 0.2365]], "relaxed_in": "r²SCAN+U (U = 1.7 eV on Mn)", "before_relaxation": {"source": "a guess, made by putting other elements into another crystal's structure, and relaxing or resizing it with learned potentials", "space_group": "P4/nbm", "origin_choice": 2, "cell": {"a": 9.643, "c": 4.851}, "sites": [["Mn", "4e", 0, 0, 0], ["Hf", "2a", 0.25, 0.25, 0], ["Ge", "8l", 0.5151, 0.25, 0.5], ["O", "8m", 0.1262, 0.8738, 0.335], ["O", "16n", 0.075, 0.1676, 0.2364]]}}, "notes_on_the_results": {"notes": ["Through its 6 O, Mn shares edges with 2 Hf, and corners with 8 Ge. Through its 8 O, Hf shares edges with 4 Mn, and corners with 8 Ge. Through its 4 O, Ge shares corners with 4 Mn, 2 Hf and 2 Ge (Ge–O–Ge 127°).", "The formation energy is relative to Mn's fitted energy, hcp Hf, diamond Ge and O₂'s fitted energy.", "The relaxed crystal is itself among the listed phases, one built by analogy with a form of Mn₂ZrGe₄O₁₂.", "Occupations of the d shells' natural orbitals, out of 1 for each spin, with U = 1.7 eV on Mn: Mn, majority 1.00 × 3, 0.99 × 2 and minority 0.10, 0.07, 0.03, 0.02 × 2.", "The band gap is direct, at Γ."]}, "run_times": {"relaxation_and_ground_state": ["The learned potential PET-OMat, first guess at the structure, which DFT may not use (38 atoms): 12 s on 4 vCPUs (AMD EPYC).", "r²SCAN+U single point, 3 runs (38 atoms, spin-polarised): from 38 s (24 k-points, light settings) to 70 s (32 k-points, light settings) on 4 vCPUs (Intel Xeon), summing to 2.6 min.", "r²SCAN+U single point, 18 runs (spin-polarised): from 12 s (38 atoms, 24 k-points, light settings) to 92 s (38 atoms, 80 k-points) on 16 vCPUs (Intel Xeon), summing to 14 min.", "r²SCAN+U relaxation (38 atoms, 24 k-points, spin-polarised, 5 steps): 21 s on 16 vCPUs (AMD EPYC).", "r²SCAN+U single point with band energies, 3 runs (38 atoms, spin-polarised): from 29 s (12 k-points, bands at 11 k-points) to 80 s (80 k-points, bands at 22 k-points) on 16 vCPUs (Intel Xeon), summing to 2.7 min.", "r²SCAN+U+SOC single point with band energies (38 atoms, 12 k-points, bands at 11 k-points): 90 s on 16 vCPUs (Intel Xeon).", "Together these used 5.0 vCPU-hours."]}}